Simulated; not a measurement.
{"formula": "C19H13BrO3S", "space_group": "P-1", "property": "point defect", "of": {"defect": "H vacancy", "site": ["H", "2i", 0.4397, 0.9528, 0.2924]}, "method": {"name": "r²SCAN+rVV10 supercell at one k-point, searched from several starting structures in PBEsol, corrected for its size, and set against HSE06's band edges", "program": "VASP 6.6.1, with our DFT code for the band edges and the permittivity, and pydefect 0.10.1 for the correction"}, "notes": ["The remaining notes are on the crystal's structure and ground state.", "In a crystal of molecules, the gap in r²SCAN+rVV10 was typically 35 to 45% narrower than by G₀W₀ in our tests."], "caution": "Some of these results are doubtful; see the notes after them.", "values": {"host_band_gap_eV": 3.52, "stable_charges": [0, -1], "further_charges_may_be_stable": true, "transition_levels": [{"charges": "0/-1", "above_valence_band_eV": 2.35, "below_conduction_band_eV": 1.17}], "formation_energy_with_fermi_level_at_valence_band_top_eV": {"0": 1.14, "-1": 3.5}, "formation_energy_with_fermi_level_in_mid_gap_eV": 1.14, "growth_for_these_energies": {"chemical_potentials_from_elements_at_0_K_eV": {"H": -0.32}, "in_equilibrium_with": ["the phases into which the crystal would decompose, in its place", "elemental C", "solid CH₄ from the Materials Project", "solid (H₃O)Br·2H₂O from the Materials Project", "solid (H₃O)Br·3H₂O from the Materials Project"]}, "unpaired_electrons": {"0": 1, "-1": 0}, "capture_of_a_carrier": {"charge_before": -1, "captures": "hole", "zero_phonon_line_eV": 2.35, "relaxation_energy_eV": 0.2, "mean_phonon_energy_meV": 121, "huang_rhys_factor": null, "classical_barrier_to_nonradiative_capture_eV": 5.89, "emission_peak_if_radiative_eV": 2.16, "emission_width_at_300_K_eV": 0.37}}, "structure": {"cell": {"a": 6.767, "b": 10.85, "c": 11.089, "alpha": 109.08, "beta": 103.18, "gamma": 91.89}, "sites": [["C", "2i", 0.0184, 0.2287, 0.4026], ["C", "2i", 0.1022, 0.1244, 0.4335], ["C", "2i", 0.1275, 0.3526, 0.4481], ["C", "2i", 0.1948, 0.1844, 0.9051], ["C", "2i", 0.1905, 0.3677, 0.8227], ["C", "2i", 0.2157, 0.1342, 0.0056], ["C", "2i", 0.2141, 0.321, 0.9301], ["C", "2i", 0.2123, 0.4989, 0.8425], ["C", "2i", 0.2583, 0.221, 0.1365], ["C", "2i", 0.2572, 0.4096, 0.064], ["C", "2i", 0.2566, 0.5835, 0.973], ["C", "2i", 0.2795, 0.355, 0.1649], ["C", "2i", 0.2762, 0.5469, 0.0838], ["C", "2i", 0.3023, 0.1442, 0.5092], ["C", "2i", 0.3134, 0.6715, 0.1922], ["C", "2i", 0.3176, 0.7694, 0.1388], ["C", "2i", 0.3264, 0.3724, 0.5253], ["C", "2i", 0.3493, 0.9142, 0.1909], ["C", "2i", 0.4138, 0.2677, 0.554], ["H", "2i", 0.0165, 0.0281, 0.398], ["H", "2i", 0.062, 0.4322, 0.4211], ["H", "2i", 0.1632, 0.119, 0.8033], ["H", "2i", 0.1528, 0.2964, 0.7235], ["H", "2i", 0.1988, 0.0288, 0.9835], ["H", "2i", 0.1953, 0.5376, 0.7628], ["H", "2i", 0.2023, 0.9538, 0.1872], ["H", "2i", 0.2741, 0.1829, 0.2169], ["H", "2i", 0.3099, 0.4197, 0.2661], ["H", "2i", 0.37, 0.0618, 0.5292], ["H", "2i", 0.4128, 0.4686, 0.5603], ["H", "2i", 0.4265, 0.9481, 0.1293], ["H", "2i", 0.4397, 0.9528, 0.2924], ["O", "2i", 0.228, 0.602, 0.3802], ["O", "2i", 0.2526, 0.8382, 0.402], ["O", "2i", 0.2828, 0.7166, 0.0065], ["S", "2i", 0.3256, 0.7112, 0.3598], ["Br", "2i", 0.2482, 0.7976, 0.7089]], "relaxed_in": "r²SCAN+rVV10", "starting_structure": "a measured one from the Crystallography Open Database"}, "ground_state": {"method": "r²SCAN+rVV10", "program": "our DFT code", "energy_above_hull_meV_per_atom": 237, "magnetic_order": "none"}, "notes_on_the_results": {"notes": ["Charges from +3 to −1 were calculated, in a supercell of 148 atoms whose images lie 11.6 Å apart. There, at one mean-value k-point, away from Γ, VASP relaxed ten defect structures with PBEsol, and then, with r²SCAN+rVV10, the best at each charge that the defect held. A relaxation stops, often at its first step in the second functional, once it is predicted to gain under 4 meV more in the first or 8 meV in the second, and that gain is counted. One that runs out of steps may have up to 50 meV left. The size correction (after Kumagai and Oba) uses a static permittivity of 2.8 to 3.9 by axis. Of three sites it is on the one that is lowest at a charge of +1, by 2.28 and 2.32 eV in PBEsol. Its other charges were started only there, and on another site its levels may differ. Of the 13 sites that H has, only three were calculated.", "Aligned by the mean electrostatic potential, HSE06's valence-band top lies 0.29 eV below r²SCAN+rVV10's, and its conduction-band bottom 0.35 eV above r²SCAN+rVV10's, whose gap is 2.88 eV with the supercell's settings. Unless it is said below, a deep level stays put while those edges move, so its depth changes by that edge's shift.", "It isn't clear whether one of its orbitals shifts with a band edge from r²SCAN to HSE06, which leaves its donor level (between 3.05 and 3.52 eV below the conduction-band bottom) unsettled.", "At a charge of +1, one H atom nearby moves 1.2 Å, to lie between two empty sites, and then has 1 C at 1.08 Å, while one other H atom moves 0.7 Å. At a charge of 0, with one unpaired electron and 45% of the atoms' spin on two C, one H atom nearby moves 1.5 Å, into the empty site (so that the vacancy is then on that atom's site), and then has 1 C at 1.08 Å. At a charge of −1, one H atom nearby moves 1.6 Å, into the empty site (so that the vacancy is then on that atom's site), and then has 1 C at 1.08 Å.", "By these energies the crystal can't form from Br₂, H₂ and O₂ at 1000 K and 1 bar (−1.08 eV for Br, −0.71 eV for H and −1.10 eV for O), so, of the growths that its competing phases allow, the one that needs the least of those gases is taken, whether or not it is the best. These energies put the crystal 237 meV per atom above its competing phases of other formulas, so it is taken as level with them, which narrows the chemical potentials' range or fixes them.", "At a charge of −1 the defect can capture a hole from the valence-band top, which frees 2.35 eV. The atoms then move, by 2.2 amu^½ Å in mass-weighted distance, and give 0.20 eV to phonons, so the emission peaks at 2.16 eV. Of that relaxation, 0.04 eV is the correction for the cell's size, mostly for the ions' polarisation beyond it. The motion and its forces are only those within the cell. By the forces that set off that motion, the phonons' mean energy is 121 meV, and so the Huang–Rhys factor is 1.6. That makes the band 0.36 eV wide at half its height in the cold, and 0.37 eV at 300 K. The two states' parabolas cross 5.9 eV up, which is the classical barrier to capture without light. Any error in HSE06's gap passes into these energies. Stiff modes rule the phonons' mean energy, and far softer ones the atoms' motion, so that Huang–Rhys factor can't be trusted. In our tests in GaN, this method's emission peaks were 0.15 to 0.9 eV too low.", "The energy at a charge of +1 turns on whether one of its orbitals shifts with a band edge from r²SCAN to HSE06, so neither that nor its levels are settled. Whether a charge more positive than 0 is stable isn't known, since that turns on an energy that this method can't give.", "These numbers aren't settled, and are only for information. With the Fermi level at the valence-band top, the formation energy came out at 0.67 eV at a charge of +1. Counted from the valence-band top, the runs put the level (+1/0) at 0.47 eV.", "With the Fermi level less than 0.02 eV below the conduction-band bottom its energy is below zero, so it would form until it had pushed the Fermi level back. No growth is in equilibrium with so unstable a crystal. Its own atoms' chemical potentials are on average 0.24 eV higher than those that are used, and one element's may be many times that, which would shift the formation energies, but not the levels.", "At a charge of 0 and −1 the vacancy has moved from the site that is named to a neighbouring one, which may be of another kind. Only the nearest neighbours are listed, so longer bonds may be left out. HSE06 often makes so wide a gap too narrow, by a few tenths of an eV or, in the widest, by over 2 eV, so levels may lie further from one edge or both than is given, and one just inside the true gap may be missed. The edges' error also passes into the formation energies of charged states, and of those with a shallow or localised carrier."], "on_the_method": {"known_error": "This sort of defect wasn't checked systematically, but donors' levels deeper than 0.1 eV were 0.4 eV from measured ones on average, and anion vacancies' 0.6 eV; formation energies were 0.5 eV off for Schottky and Frenkel pairs, nearly all in halides, and a like calculation of neutral oxygen vacancies was 0.8 eV off."}}, "run_times": {"this_property": ["Our DFT code, r²SCAN single point, 2 runs (74 atoms): 19 s (16 k-points) and 40 s (60 k-points) on 16 vCPUs (Intel Xeon).", "Our DFT code, r²SCAN single point with band energies, 3 runs (74 atoms): from 35 s (16 k-points, bands at 15 k-points) to 62 s (16 k-points, bands at 77 k-points) on 16 vCPUs (Intel Xeon), summing to 2.3 min.", "Our DFT code, HSE06 single point with band energies (74 atoms, 12 k-points, bands at 1 k-point): 4.8 min on 32 vCPUs (Intel Xeon).", "Our DFT code, r²SCAN DFPT Γ-point phonons, permittivity and Born charges with their ground state (74 atoms, 36 k-points, further k-points of its own for the field's response): 12 min on 16 vCPUs (Intel Xeon).", "pydefect, finite-size charge corrections, 10 runs: 2 to 3 s each on 4 vCPUs, summing to 22 s.", "Its runs, timed or not, include those on the perfect crystal, and any on an element, but not those behind its hull of competing phases."]}}